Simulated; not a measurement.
{"formula": "In2Mo2O7(SeO3)2·H2O", "space_group": "C2/c", "property": "effective masses", "method": {"name": "r²SCAN without spin–orbit coupling or phonons, as the bare bands' conductivity masses, averaged over each edge's carriers at 300 K", "program": "The DFT code and BoltzTraP2 26.3.1"}, "notes": ["A carrier's mass is the harmonic mean over directions.", "The distance to the next band is the least at one k-point, among the states within 0.1 eV of the edge.", "Coordinates of k are in the reciprocal axes of the conventional cell.", "The remaining notes are on the crystal's structure and ground state.", "In a wide-gap oxide of Ti, V, Nb, Ta, Mo or W, the gap in r²SCAN is typically 0 to 15% below the measured edge of absorption, by our tests."], "caution": "Some of these results are doubtful; see the notes after them.", "structure": {"cell": {"a": 20.36, "b": 5.594, "c": 13.812, "beta": 132.23}, "sites": [["In", "8f", 0.2309, 0.1498, 0.0952], ["Mo", "8f", 0.1028, 0.1404, 0.2954], ["H", "8f", 0.0293, 0.2822, 0.8266], ["Se", "8f", 0.1189, 0.3507, 0.5672], ["O", "4e", 0, 0.2822, 0.25], ["O", "4e", 0, 0.8212, 0.25], ["O", "8f", 0.0661, 0.064, 0.1473], ["O", "8f", 0.1218, 0.3926, 0.0043], ["O", "8f", 0.1355, 0.1367, 0.4946], ["O", "8f", 0.1641, 0.3992, 0.3358], ["O", "8f", 0.1866, 0.099, 0.8996], ["O", "8f", 0.2228, 0.3375, 0.7161]], "relaxed_in": "r²SCAN", "starting_structure": "a measured one from the Crystallography Open Database"}, "values": {"electron_mass_mₑ": 4.4, "electron_masses_by_direction_mₑ": {"at 9° from the normal to the bc plane": 3.4, "along b": 4.5, "at 9° from c": 6.5}, "electron_density_of_states_mass_mₑ": 4.9, "effective_density_of_conduction_states_at_300_K_per_cm3": 2.7e+20, "conduction_bottom_at": "near k = (0.77, 0, 0.07)", "distance_to_the_next_conduction_band_eV": 0.0, "hole_mass_mₑ": 8.4, "hole_masses_by_direction_mₑ": {"at 19° from a": 7.7, "along b": 8.3, "at 19° from the normal to the ab plane": 9.5}, "hole_density_of_states_mass_mₑ": 11, "effective_density_of_valence_states_at_300_K_per_cm3": 9.1e+20, "valence_top_at": "near k = (0.55, 0.23, 0.21)", "distance_to_the_next_valence_band_eV": 0.0}, "ground_state": {"method": "r²SCAN", "program": "dft", "energy_above_hull_meV_per_atom": 0, "magnetic_order": "none"}, "notes_on_the_results": {"on_the_method": {"known_error": "We have no test on bands as narrow as its electrons' and holes', whose masses depend strongly on the functional, and whose real carriers often hop as small polarons."}}, "run_times": {"this_property": ["r²SCAN single point with band energies, 6 runs (44 atoms, 24 k-points): from 11 s (bands at 2 k-points) to 2.2 min (bands at 320 k-points) on 16 vCPUs (AMD EPYC), summing to 6.1 min.", "BoltzTraP2, band interpolation and Boltzmann transport (44 atoms, 12 bands, 471 irreducible k-points): 3 s on 4 vCPUs (Intel Xeon).", "Together these used 98 vCPU-minutes."]}}